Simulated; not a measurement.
{"formula": "Zr(HPO3)2", "space_group": "P-3m1", "property": "spin–orbit splittings at the band edges", "method": {"name": "r²SCAN with spin–orbit coupling", "program": "dft", "known_error": "In our tests on 11 semiconductors with no atom heavier than tellurium, r²SCAN's split-off energies were typically 5% under the measured ones (in Carrier and Wei, arXiv:cond-mat/0403409), while its gaps are usually too narrow, and its spin splittings have had only one test against measurement (Sakano et al., arXiv:1205.3005)."}, "notes": ["The bands, and so the gap, were made self-consistent with spin–orbit coupling, with no atom moved.", "The crystal has an inversion, which with time reversal keeps every level twofold, so no band's spins are split.", "The remaining notes are on the crystal's structure and ground state.", "The gap in r²SCAN+rVV10 is typically 20 to 30% too narrow, by our tests."], "caution": "The crystal's structure or ground state is in some doubt; see the notes after the results.", "structure": {"cell": {"a": 5.466, "c": 5.241}, "sites": [["Zr", "1a", 0, 0, 0], ["H", "2d", "1/3", "2/3", 0.4232], ["P", "2d", "1/3", "2/3", 0.6895], ["O", "6i", 0.1796, 0.8204, 0.7746]], "relaxed_in": "r²SCAN+rVV10", "starting_structure": "a measured one from the Crystallography Open Database"}, "values": {"r²SCAN_gap_without_the_coupling_eV": 4.87, "r²SCAN_gap_with_the_coupling_eV": 4.86, "valence_top_at": "Γ", "conduction_bottom_at": "Γ", "valence_spin_splitting_meV": 0, "valence_spin_splitting_coefficient_α_eV_Å": 0, "conduction_spin_splitting_meV": 0, "conduction_spin_splitting_coefficient_α_eV_Å": 0}, "ground_state": {"method": "r²SCAN+rVV10", "program": "dft", "energy_above_hull_meV_per_atom": 0, "magnetic_order": "none"}, "notes_on_the_results": {"notes": ["Without the coupling, neither edge is a threefold level that lies clear of the other bands, so no split-off energy is given.", "The remaining notes are on the crystal's structure and ground state.", "Its cell's c ends 6% shorter than in the measured structure from which it began. The calculation leaves out thermal and zero-point expansion."]}, "run_times": {"this_property": ["r²SCAN single point, 2 runs (11 atoms): 7 s (5×5×5 k-mesh) and 10 s (336 k-points) on 4 vCPUs (AMD EPYC).", "r²SCAN single point with band energies, 2 runs (11 atoms, 5×5×5 k-mesh): 6 s (bands at 3 k-points) and 11 s (bands at 74 k-points) on 4 vCPUs (AMD EPYC).", "r²SCAN+SOC single point with band energies (11 atoms, 5×5×5 k-mesh, with a search for the band edges over many further k-points): 6 s on 16 vCPUs (AMD EPYC).", "Together these used 3.9 vCPU-minutes."]}}